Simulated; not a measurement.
{"formula": "MgCd2S3", "space_group": "Imm2", "property": "refractive index and optical absorption", "method": {"name": "r²SCAN by independent particles, moved to HSE06's gap, without excitons, local fields, phonons or spin–orbit coupling", "program": "dft", "known_error": "In our tests on 54 crystals with direct gaps over 1.2 eV, it missed the refractive index measured below the gap by 3% on average, while Abbe numbers were about a quarter too high, and absorption near the edge was often only half the measured."}, "notes": ["The onsets share the error of HSE06's gap. In our tests on 150 semiconductors to which it gave 1 to 4 eV, HSE06 missed the measured gap by 0.3 eV on average, and was up to about 1 eV too narrow in ionic ones.", "The remaining notes are on the crystal's structure and ground state.", "The gap in r²SCAN is typically 20 to 30% too narrow, by our tests."], "values": {"refractive_index_at_long_wavelengths": 2.17, "electronic_permittivity": 4.72, "refractive_index_at_589_nm": 2.28, "birefringence_at_long_wavelengths": 0.003, "birefringence_at_589_nm": 0.003, "abbe_number": 12, "onset_of_direct_absorption_at_1_per_μm_eV": 2.84, "onset_above_band_gap_eV": 0.06, "onset_of_direct_absorption_at_10_per_μm_eV": 3.89, "direct_absorption_at_589_nm_per_μm": 0, "efficiency_of_an_ideal_solar_cell_0.5_μm_thick_by_direct_absorption_percent": 6.6}, "structure": {"cell": {"a": 4.108, "b": 12.31, "c": 5.798}, "sites": [["Mg", "2a", 0, 0, 0], ["Cd", "4d", 0, 0.3347, 0.003], ["S", "2b", 0, 0.5, 0.2675], ["S", "4d", 0, 0.162, 0.2444]], "relaxed_in": "r²SCAN", "starting_structure": "a calculated one from the Alexandria database"}, "ground_state": {"method": "r²SCAN", "program": "dft", "energy_above_hull_meV_per_atom": 12, "magnetic_order": "none"}, "notes_on_the_results": {"notes": ["Every transition is moved up by 0.54 eV, which makes the least direct gap 2.78 eV, as in HSE06. That is also its band gap.", "The transition across r²SCAN's least direct gap, at Γ, is allowed: its Kane energy 2|p|²/m is 2.9 eV, as a mean over polarisations (8.8 along a, 0.00 along b and 0.00 along c). Another strong transition lies only 0.07 eV higher, and isn't counted.", "Some polarisation reaches 1 per μm at 2.79 eV, and at 2.88 eV all of them do, a spread of 0.09 eV. By axis, it is first reached at 2.79 eV along a, 2.85 eV along b and 2.88 eV along c.", "Up to 10 eV, the mean ε₂, smoothed, has peaks of 8.1 at 6.5 eV, 7.0 at 7.8 eV and 8.0 at 8.7 eV.", "Sunlight (AM1.5G) offers 3.3 mA/cm² above the band gap of 2.78 eV, of which a film 500 nm thick on a mirror, with no reflection at its front, absorbs 2.9. With only the radiative loss of a perfect absorber with that gap, a film's efficiency would be 6.6%."]}, "run_times": {"this_property": ["HSE06 single point (6 atoms, 72 k-points): 14 s on 16 vCPUs (AMD EPYC).", "r²SCAN single point with independent-particle optics, 2 runs (6 atoms, 135 k-points): 7 s (1 k-point for the optics, 12 empty bands) and 49 s (28 empty bands) on 4 vCPUs (AMD EPYC).", "Together these used 7.5 vCPU-minutes."]}}